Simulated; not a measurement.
{"formula": "Hf2VFe3", "space_group": "R-3m", "property": "relaxed structure and formation energy", "method": {"name": "r²SCAN", "program": "dft", "known_error": "On magnetic metals in our tests, it missed measured formation enthalpies by 0.08 eV per atom and volumes by 2% on average. Its competing phases and elements may have used one too. Put on one zero, their energies agreed within 0.13 meV per atom in nine of ten, but about one magnetic run in fifty ended in another state."}, "notes": ["A learned potential took the relaxation's first steps, and DFT finished it. No distortion of lower symmetry was looked for, except any that an order of spins or orbitals brings, so the crystal may be unstable against one.", "The values with spin–orbit coupling rest on a further run, with no atom moved and the spins started along c. All the others leave it out.", "The hull is built from a list of measured and predicted phases of these elements, in the same method. Most of those were relaxed by a learned potential and then loosely by DFT, which in a few left the potential's cell as it was.", "In our tests the cohesive energies of 22 transition metals missed by 0.4 eV per atom on average, and a compound carries its elements' errors in proportion.", "The states at the Fermi level are averaged over about 0.1 eV.", "The formation energy is relative to hcp Hf, bcc V and ferromagnetic bcc Fe.", "Our list of phases has no other structure of this formula, so none was compared.", "r²SCAN puts the magnetic metals Cr, Fe and Co too low in energy beside many of their compounds, so one that has been made can seem unstable, most of all where that element is among its competing phases. In our tests, the formation energies of CoSb, Co₂P, Zr₂Co, HfCo₂, FeGe, FeSi and Cr₃Si lay about 0.1 to 0.2 eV per atom above measured ones, but those of Pt's alloys with Cr or Fe (CrPt₃, FePt, FePt₃ and Fe₃Pt) lay about as far below.", "r²SCAN can give a metal moments that are too large, or that the real one lacks, and can choose the wrong order."], "structure": {"cell": {"a": 5.034, "c": 12.189}, "sites": [["Hf", "6c", 0, 0, 0.375], ["V", "3a", 0, 0, 0], ["Fe", "9d", 0.5, 0, 0.5]], "relaxed_in": "r²SCAN", "before_relaxation": {"source": "a calculated one from the Alexandria database", "space_group": "R-3m", "cell": {"a": 5.054, "c": 11.696}, "sites": [["Hf", "6c", 0, 0, 0.3737], ["V", "3a", 0, 0, 0], ["Fe", "9d", 0.5, 0, 0.5]]}}, "values": {"formation_energy_eV_per_atom": -0.196, "energy_above_hull_meV_per_atom": 10, "cohesive_energy_eV_per_atom": 5.43, "band_gap_eV": 0.0, "states_at_fermi_level_per_eV_per_atom": 0.68, "unenhanced_sommerfeld_coefficient_mJ_per_K2_per_mol_of_atoms": 1.6, "density_g_per_cm3": 10.72, "volume_Å3_per_atom": 14.86, "magnetic_order": "ferrimagnetic", "kind_of_order_is_decided_in_this_method": true, "net_moment_μB_per_formula_unit": 3.92, "formation_energy_with_spin_orbit_eV_per_atom": -0.201, "band_gap_with_spin_orbit_eV": 0.0, "states_at_fermi_level_with_spin_orbit_per_eV_per_atom": 0.71, "dimensions_of_bonding": 3, "is_polar": false, "nearest_neighbours_Å": {"V–Fe": 2.5, "Hf–Fe": 2.93}, "neighbours": {"Hf": "9 Fe (3 at 2.93 and 6 at 2.94 Å), 3 V at 2.95 Å and 4 Hf (1 at 3.05 and 3 at 3.08 Å)", "V": "6 Fe at 2.50 Å and 6 Hf at 2.95 Å [icosahedron]", "Fe": "2 V at 2.50 Å, 4 Fe at 2.52 Å and 6 Hf (2 at 2.93 and 4 at 2.94 Å) [icosahedron]"}, "lowest_mixture_of_other_formulas": [{"formula": "HfFe2", "space_group": "Fd-3m", "share_of_atoms": 0.625, "formation_energy_eV_per_atom": -0.256, "structure_is_from": "the Materials Project"}, {"formula": "Hf3V4Fe2", "space_group": "P-1", "share_of_atoms": 0.375, "formation_energy_eV_per_atom": -0.122, "structure_is_by_analogy": true}], "energy_above_that_mixture_meV_per_atom": 10}, "notes_on_the_results": {"notes": ["The relaxed crystal is itself among the listed phases, one from Alexandria."]}, "run_times": {"relaxation_and_ground_state": ["The learned potential PET-OMat, first guess at the structure, which DFT may not use (6 atoms): 14 s on 4 vCPUs (AMD EPYC).", "r²SCAN single point, 4 runs (6 atoms, spin-polarised): from 16 s (5×5×5 k-mesh) to 40 s (432 k-points, light settings) on 4 vCPUs (AMD EPYC), summing to 1.9 min.", "r²SCAN single point, 5 runs (spin-polarised, light settings): from 45 s to 4.7 min (both of those: 12 atoms, 256 k-points) on 16 vCPUs (AMD EPYC), summing to 10 min.", "r²SCAN relaxation, 2 runs (spin-polarised): 17 s (6 atoms, 8×8×8 k-mesh, 8 steps) and 54 s (12 atoms, 256 k-points, 7 steps) on 16 vCPUs (AMD EPYC).", "r²SCAN single point, 9 runs: from 6 s (6 atoms, 8×8×8 k-mesh, light settings) to 74 s (6 atoms, 8×8×8 k-mesh, spin-polarised, light settings) on 4 vCPUs (AMD EPYC), summing to 4.7 min.", "r²SCAN single point, 2 runs (12 atoms, spin-polarised): 33 s (256 k-points, light settings) and 43 s (500 k-points) on 16 vCPUs (AMD EPYC).", "r²SCAN single point, with its SCF unconverged (6 atoms, 432 k-points, spin-polarised, light settings): 3.7 min on 4 vCPUs (AMD EPYC).", "r²SCAN single point with band energies (6 atoms, 1,024 k-points, bands at 247 k-points, spin-polarised): 17 s on 16 vCPUs (AMD EPYC).", "r²SCAN single point with density of states (6 atoms, 6×6×6 k-mesh, 12×12×12 k-mesh for the density of states, spin-polarised): 26 s on 4 vCPUs (AMD EPYC).", "r²SCAN+SOC single point with density of states (6 atoms, 6×6×6 k-mesh, 12×12×12 k-mesh for the density of states): 55 s on 16 vCPUs (AMD EPYC).", "Together these used 4.4 vCPU-hours."]}}